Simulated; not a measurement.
{"material": "amorphous Si₇₉N₁₁B₁₀ at 2.330 g/cm³", "nominal_atomic_percent": {"B": 10.0, "N": 11.0, "Si": 79.0}, "how_its_cells_were_made": "Learned potentials (NEPs) cooled 6 melts of about 100 atoms (starting temperature 2800 to 3500 K) at 6.4 to 490 K/ps, at the stated density. Of several coolings of each, the amorphous one of lowest energy was annealed by the learned potential PET-MAD. The amorphous ones were 6 from NEP89. VASP, in r²SCAN+rVV10 without spin, then relaxed each glass's atoms at 0 K. Springs hindered gas molecules from forming while it was hot. The density is an input. So fast a quench leaves far more dangling bonds than a real film has, and the composition may really crystallise or unmix.", "cell": "Number 1 of 6. One cell's values scatter about the glass's.", "atoms_in_the_cell": {"B": 10, "N": 10, "Si": 77}, "structure": {"method": "A learned potential's quench, last relaxed in r²SCAN+rVV10 by our DFT code.", "cubic_cell_side_angstrom": 11.977, "positions_angstrom": {"B": [[9.09, 11.9, 5.95], [7.88, 1.92, 3.92], [2.38, 5.77, 0.48], [2.4, 1.77, 2.22], [9.36, 7.39, 3.61], [9.85, 11.92, 4.46], [7.97, 10.26, 0.32], [11.27, 10.95, 4.08], [4.41, 7.27, 0.23], [8.76, 0.6, 3.17]], "N": [[5.92, 7.35, 0.05], [2.03, 4.45, 0.95], [2.35, 8.05, 9.84], [11.72, 9.05, 9.53], [3.63, 8.47, 0.3], [3.78, 5.99, 0.16], [1.27, 9.73, 11.69], [11.2, 11.53, 10.83], [6.46, 8.57, 2.69], [1.39, 6.84, 0.43]], "Si": [[2.06, 7.81, 4.62], [8.73, 3.79, 3.48], [6.67, 5.67, 0.45], [8.63, 5.56, 8.54], [5.5, 10.09, 6.12], [0.08, 6.34, 1.56], [4.71, 4.17, 3.48], [10.2, 8.47, 10.26], [6.34, 2.12, 10.43], [10.2, 5.8, 4.55], [8.98, 5.61, 0.23], [0.93, 7.97, 8.76], [6.31, 6.93, 5.72], [1.96, 1.02, 0.41], [4.15, 10.94, 10.12], [6.05, 0.07, 9.29], [4.7, 4.45, 0.03], [2.35, 2.19, 10.12], [7.84, 10.8, 10.27], [0.01, 5.8, 8.74], [0.33, 4.05, 1.2], [3.72, 1.2, 5.75], [6.88, 5.13, 7.11], [0.64, 2.48, 2.94], [7.71, 11.9, 1.49], [1.71, 0.6, 6.84], [7.17, 8.72, 7.04], [11.44, 10.57, 2.0], [10.08, 2.35, 9.62], [6.04, 9.95, 3.75], [11.62, 0.6, 0.2], [5.21, 5.22, 8.79], [7.83, 8.65, 9.31], [8.02, 3.03, 7.09], [5.66, 0.33, 6.81], [0.29, 10.94, 5.92], [2.78, 10.12, 3.04], [3.61, 3.56, 5.48], [3.71, 8.99, 7.07], [6.5, 8.97, 0.93], [9.05, 3.43, 1.11], [6.76, 5.2, 2.8], [1.51, 3.99, 8.52], [7.13, 2.05, 0.68], [9.86, 9.27, 4.2], [9.19, 9.64, 6.38], [8.16, 10.85, 4.26], [10.38, 3.15, 7.39], [10.89, 2.77, 11.81], [3.94, 8.71, 9.35], [5.13, 11.49, 2.26], [0.57, 6.0, 3.92], [3.33, 3.48, 1.69], [0.49, 10.45, 10.29], [10.41, 5.47, 6.99], [3.36, 0.49, 3.46], [2.12, 11.96, 9.17], [7.57, 1.22, 5.8], [9.89, 7.27, 1.66], [9.91, 11.95, 9.65], [1.43, 8.99, 6.59], [0.58, 2.71, 6.75], [5.88, 7.42, 10.05], [1.31, 3.83, 4.78], [4.45, 3.33, 10.02], [1.64, 10.75, 1.07], [3.89, 6.97, 5.92], [2.06, 8.22, 11.57], [10.11, 6.15, 10.21], [7.35, 7.31, 3.61], [6.32, 2.57, 2.85], [10.81, 0.74, 2.83], [3.37, 5.07, 7.31], [4.47, 10.06, 0.4], [9.79, 9.35, 0.54], [10.39, 11.28, 7.39], [8.02, 3.34, 9.4]]}}, "density": {"method": "It's an input.", "g_per_cm3": 2.33}, "pressure": {"method": "The static pressure at that density, in r²SCAN+rVV10 by our DFT code.", "known_error": "It was within 1.5 GPa of VASP's in 19 films. It depends on the quench, and isn't a prediction of a deposited film's stress.", "gpa": -2.4}, "thermal_conductivity": {"method": "Calculated by the harmonic theory of Allen and Feldman, in r²SCAN+rVV10 without spin, by our plane-wave PAW DFT code. That relaxed the cell's atoms again at its volume, to 0.003 eV/Å, and found its force constants by perturbation theory, at 500 eV and the k-point (¼, ¼, ¼). They were interpolated to 4×4×4 wavevectors. The long-ranged forces of the Born charges are left out in this cell, where the filled and empty levels at that k-point, which may be a defect's, lie within 0.5 eV, and the levels there are smeared by 0.05 eV. A mode's diffusivity sums its couplings to the others by the heat flux, and we gave that sum's delta function a Gaussian's standard deviation of 1.2 meV, which is four spacings of the lower half of the modes. The modes have Bose–Einstein statistics, and the structure is frozen at every temperature. Anharmonicity, the long free paths of sound waves, any electrons' heat and a film's interfaces are left out.", "known_error": "It failed its check, and can read far too low. For 17 films of silicon nitride, silicon and carbon at room temperature, it gave a median 0.7 of the measured value, and 0.4 to 1.0 for eight in ten. It told them apart no better than one constant does. Hydrogenated silicon came out at a third of the measured value, and a bulk diamond-like carbon at under a tenth. Three carbon films read 0.8 to 1.5 at room temperature, and 0.4 to 0.9 at 100 K.", "cautions": ["Some of these results are doubtful; see the notes after them."], "at_300_k_w_per_m_k": 0.684, "along_x_y_and_z_at_300_k_w_per_m_k": [0.7, 0.658, 0.693], "by_temperature_w_per_m_k": {"100 K": 0.408, "150 K": 0.538, "200 K": 0.612, "250 K": 0.656, "300 K": 0.684, "400 K": 0.714, "500 K": 0.73, "600 K": 0.738}, "notes_on_the_results": {"cautions": ["In this cell, halving or doubling the Gaussian changes the value at 100 K by 16%."]}}, "run_times": ["r²SCAN+rVV10 relaxation, perturbation theory and Allen–Feldman sums in our DFT code (97 atoms): 584 s on 16 vCPUs (AMD EPYC)."]}